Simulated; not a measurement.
{"formula": "Ni14AlAs", "space_group": "P4/mmm", "property": "electric field gradients and quadrupole couplings", "method": {"name": "r²SCAN", "program": "dft", "known_error": "In our tests on 74 crystals, none a known magnet or with a U, 83 quadrupole couplings lay typically 10% from the measured ones, but small ones can be far off, and in four salts with nearly degenerate d orbitals Fe's Mössbauer splittings were mostly 1.6 to 3 times too large."}, "notes": ["The gradients are those of the magnetic state, whose order, uneven filling of the orbitals or slight distortion can give a site a gradient or an asymmetry that the structure's symmetry forbids.", "The remaining notes are on the crystal's structure and ground state.", "r²SCAN can give a metal moments that are too large, or that the real one lacks, and can choose the wrong order."], "caution": "Some of these results are doubtful; see the notes after them.", "structure": {"cell": {"a": 4.974, "c": 6.997}, "sites": [["Ni", "1a", 0, 0, 0], ["Ni", "1c", 0.5, 0.5, 0], ["Ni", "2e", 0, 0.5, 0.5], ["Ni", "2f", 0, 0.5, 0], ["Ni", "8r", 0.2497, 0.2497, 0.2452], ["Al", "1b", 0, 0, 0.5], ["As", "1d", 0.5, 0.5, 0.5]], "relaxed_in": "r²SCAN", "starting_structure": "a calculated one from the Alexandria database"}, "values": {"sites": null}, "ground_state": {"method": "r²SCAN", "program": "dft", "energy_above_hull_meV_per_atom": 50, "magnetic_order": "ferromagnetic", "kind_of_order_is_decided_in_this_method": false}, "notes_on_the_results": {"notes": ["The gradients are for atoms at rest. Vzz is the tensor's principal value of largest size, in 10²¹ V/m², and η its asymmetry. C_Q is the size of eQVzz/h, for ⁷⁵As, which has spin 3/2 and Q = +311 mb (Stone, IAEA, INDC(NDS)-0833, 2021). A site's number counts its element's sites in the structure's order. None is given as a value, since a gradient at As didn't settle.", "The gradient at As didn't settle, since its Vzz of about +0.18 changes by 0.13 on a coarser mesh of k-points.", "Vzz at other sites: Ni1 +0.87, Ni2 +1.79, Ni3 −3.30, Ni4 +1.26, Ni5 +1.28, Al −0.15.", "At another element's site that isn't called unsure, a coarser mesh of k-points may change the gradient by up to a quarter, or by 0.04 × 10²¹ V/m² where it is small.", "The remaining notes are on the crystal's structure and ground state.", "The magnetic order is undecided, since the lowest states are too close to rank with confidence."]}, "run_times": {"this_property": ["r²SCAN single point with electric field gradients, 2 runs (16 atoms, spin-polarised): 81 s (490 k-points) and 1.8 min (1,134 k-points) on 16 vCPUs."]}}